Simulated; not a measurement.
{"material": "amorphous Zr₃₅Al₂₇Ti₂₁Si₁₇ oxide", "family": "optical oxide films and glasses", "design": {"base": "Zr", "second": "Al", "second_percent": 27, "third": "Si", "third_percent": 17, "fourth": "Ti", "fourth_percent": 21}, "nominal_atomic_percent": {"Al": 9.42, "O": 65.1, "Si": 5.93, "Ti": 7.33, "Zr": 12.22}, "method": "One cell of this glass, which learned potentials quenched from the melt and DFT then relaxed. One cell's values scatter about the glass's. Springs kept the hot anions from pairing. So fast a quench leaves more disorder than a real glass has, and the composition may really crystallise or unmix. VASP then calculated the cells in r²SCAN+rVV10 at one k-point, without spin. A cell counts as relaxed if no force is over 0.15 eV/Å. A learned potential proposes how the ions follow a strain or a field, and directions in which it slides are pinned. That can leave one cell's modulus a fifth too high. The moduli are Voigt's averages, an upper bound. Neighbours are counted within 1.32 times the cation's usual distance to its three nearest anions, and their means are over the cations. The mean bond length averages each kind of bond's median. The formation energy is from the elements' crystals and molecules, whose runs had their own cutoff and k-meshes, with no correction. The electrons' responses are plain r²SCAN's. The spectrum is of independent electrons on a finer mesh, with the empty bands raised by HSE06's shift. Tauc's line is fitted where α is 30,000 to 200,000 per cm, and no gap is given where it ends well below the cells' lowest transitions. The index is at 633 nm, from ε∞ in a finite field, with that spectrum's dispersion.", "check_against_measurements": {"summary": "Against measurements on dense films and bulk glasses of oxides and oxynitrides, this method's mean error, and its root-mean-square error in a change, were: density 1% low and 5% (45 cases); Young's modulus 18% low and 21% (29 cases); index 1% high and 3% (34 cases); dielectric constant κ 3% low and 37% (76 cases); Tauc gap 13% low and 23% (31 cases, and 1 with no value). Over amorphous materials of all sorts, they were 1% high and 2% for 50 bond lengths, and 1% high and 13% for 53 coordination numbers. No formation energy or thermal conductivity was compared.", "properties": {"density": {"bar": "met", "least_change_taken_as_resolved": "12%"}, "Young's modulus": {"bar": "missed, with an error in a change of 21% (23% among films), against a bar of 11% and 64% for predicting no change", "least_change_taken_as_resolved": "26%"}, "refractive index": {"bar": "missed, with an error in a change of 4.1% among films, against a bar of 3.5% and 19% for predicting no change", "least_change_taken_as_resolved": "7%"}, "dielectric constant κ": {"bar": "missed, with an error in a change of 37% (45% among films), against a bar of 15% and 90% for predicting no change", "least_change_taken_as_resolved": "57%"}, "Tauc gap": {"bar": "missed, with an error in a change of 23%, against a bar of 9% and 39% for predicting no change", "least_change_taken_as_resolved": "26%"}, "mean bond length": {"bar": "missed, with an error in a change of 2.7% among films, against a bar of 2% and 22% for predicting no change", "least_change_taken_as_resolved": "4%"}, "mean coordination number": {"bar": "missed, with an error in a change of 13% (15% among films), against a bar of 10% and 69% for predicting no change", "least_change_taken_as_resolved": "17%"}}}, "known_limit": "In the comparison with measurements, five of nine films with much La or Zr had a calculated κ of 1.6 to 1.8 times the measured one, though two of LaLuO₃ had a third too little. So a rise in κ that comes from adding either may not be real.", "atoms_in_the_cell": {"Al": 10, "O": 67, "Si": 6, "Ti": 8, "Zr": 12}, "density_g_per_cm3": 3.963, "youngs_modulus_gpa": 122.131, "mean_coordination": 5.417, "mean_bond_length_angstrom": 1.953, "formation_energy_ev_per_atom": -3.329, "bulk_modulus_gpa": 89.617, "shear_modulus_gpa": 47.975, "failures": [], "structure_from_the_learned_potential": {"cubic_cell_side_angstrom": 10.792, "positions_angstrom": {"Al": [[9.468, 4.423, 7.059], [1.239, 9.474, 7.732], [2.018, 1.804, 7.397], [7.213, 0.305, 7.446], [4.491, 1.552, 8.676], [9.592, 0.634, 2.043], [3.667, 6.618, 1.374], [9.633, 10.609, 9.688], [6.18, 3.462, 8.076], [3.362, 6.557, 4.222]], "O": [[0.731, 7.368, 10.358], [8.795, 0.531, 8.233], [4.149, 10.144, 1.882], [9.931, 5.393, 8.828], [3.767, 1.431, 6.878], [0.726, 8.108, 2.592], [5.922, 1.494, 5.152], [8.16, 0.288, 0.982], [10.658, 9.386, 8.849], [4.741, 7.952, 9.688], [4.717, 0.716, 10.212], [7.652, 6.573, 2.747], [1.655, 3.517, 3.666], [0.993, 8.94, 5.94], [10.209, 10.015, 0.714], [0.919, 0.43, 7.444], [6.217, 9.696, 0.168], [7.48, 7.198, 8.305], [2.713, 2.8, 0.869], [2.22, 3.601, 7.491], [6.189, 1.669, 7.917], [6.055, 1.077, 2.453], [10.681, 0.348, 4.881], [2.869, 8.011, 0.693], [2.74, 9.254, 8.718], [1.042, 7.403, 7.894], [3.887, 8.111, 3.726], [8.086, 0.275, 5.864], [6.624, 4.019, 4.162], [10.233, 7.512, 4.548], [3.226, 5.712, 8.4], [9.041, 2.999, 5.87], [8.612, 1.746, 3.263], [4.09, 3.46, 5.093], [1.082, 2.283, 5.818], [0.18, 5.388, 1.651], [8.463, 9.14, 9.841], [4.731, 3.292, 9.07], [7.436, 4.152, 8.998], [2.129, 6.299, 5.382], [9.501, 7.577, 7.024], [10.105, 3.076, 8.102], [6.341, 9.72, 8.081], [5.485, 9.788, 4.447], [1.806, 10.168, 3.522], [4.944, 5.955, 4.72], [0.938, 3.789, 10.19], [10.503, 1.309, 10.072], [9.531, 7.704, 1.07], [0.391, 1.499, 2.081], [6.956, 4.832, 0.803], [6.861, 2.375, 0.051], [3.414, 1.056, 4.322], [9.478, 9.954, 3.139], [0.09, 5.145, 6.205], [3.04, 5.454, 0.205], [5.804, 4.386, 6.709], [1.955, 10.267, 0.349], [9.208, 3.679, 10.756], [7.232, 7.401, 0.245], [7.159, 9.142, 2.701], [7.138, 7.697, 5.57], [9.389, 4.64, 3.572], [5.332, 6.734, 1.902], [2.628, 1.733, 9.106], [8.205, 5.433, 6.421], [2.921, 5.777, 2.733]], "Si": [[7.968, 6.968, 6.752], [4.398, 1.824, 5.38], [6.824, 6.324, 1.356], [7.602, 3.763, 10.551], [5.463, 4.467, 5.177], [10.251, 3.91, 9.528]], "Ti": [[0.167, 9.314, 4.108], [3.761, 9.992, 3.535], [0.786, 8.693, 0.879], [0.443, 7.118, 6.15], [6.307, 0.8, 0.735], [8.224, 9.081, 1.027], [8.362, 3.391, 4.157], [6.531, 8.49, 9.36]], "Zr": [[1.334, 1.404, 3.922], [1.443, 1.383, 0.088], [1.789, 4.339, 1.756], [2.931, 4.041, 9.434], [7.129, 0.211, 3.953], [2.621, 7.262, 9.347], [9.816, 7.524, 9.128], [3.979, 9.665, 10.656], [9.831, 6.525, 2.745], [1.781, 4.247, 5.653], [9.89, 1.227, 6.61], [6.113, 7.846, 3.872]]}}, "structure_relaxed_by_dft": {"cubic_cell_side_angstrom": 10.777, "positions_angstrom": {"Al": [[9.462, 4.405, 7.04], [1.23, 9.44, 7.734], [2.019, 1.782, 7.384], [7.202, 0.299, 7.428], [4.495, 1.545, 8.659], [9.587, 0.631, 2.018], [3.664, 6.61, 1.371], [9.614, 10.598, 9.678], [6.179, 3.466, 8.063], [3.351, 6.562, 4.216]], "O": [[0.761, 7.348, 10.339], [8.779, 0.518, 8.222], [4.142, 10.159, 1.874], [9.93, 5.38, 8.837], [3.769, 1.433, 6.859], [0.721, 8.1, 2.587], [5.929, 1.497, 5.131], [8.137, 0.283, 0.983], [10.64, 9.366, 8.866], [4.73, 7.921, 9.687], [4.715, 0.711, 10.193], [7.654, 6.581, 2.737], [1.64, 3.518, 3.672], [0.977, 8.942, 5.93], [10.183, 10.005, 0.712], [0.907, 0.418, 7.443], [6.197, 9.671, 0.171], [7.452, 7.181, 8.304], [2.725, 2.788, 0.867], [2.182, 3.579, 7.5], [6.191, 1.672, 7.901], [6.042, 1.087, 2.444], [10.66, 0.348, 4.862], [2.864, 8.006, 0.707], [2.74, 9.259, 8.723], [1.072, 7.425, 7.875], [3.871, 8.111, 3.712], [8.081, 0.258, 5.849], [6.619, 4.027, 4.144], [10.22, 7.5, 4.543], [3.218, 5.688, 8.354], [9.04, 2.988, 5.848], [8.609, 1.748, 3.244], [4.088, 3.465, 5.083], [1.102, 2.271, 5.809], [0.201, 5.396, 1.65], [8.435, 9.138, 9.834], [4.727, 3.288, 9.051], [7.413, 4.173, 9.002], [2.112, 6.298, 5.364], [9.495, 7.551, 7.045], [10.075, 3.063, 8.099], [6.321, 9.706, 8.071], [5.473, 9.781, 4.436], [1.802, 10.155, 3.519], [4.937, 5.967, 4.713], [0.935, 3.758, 10.197], [10.461, 1.323, 10.078], [9.545, 7.677, 1.012], [0.394, 1.493, 2.068], [6.923, 4.816, 0.823], [6.843, 2.364, 0.04], [3.412, 1.064, 4.305], [9.455, 9.934, 3.113], [0.095, 5.14, 6.214], [3.042, 5.46, 0.187], [5.795, 4.389, 6.699], [1.942, 10.258, 0.355], [9.185, 3.676, 10.765], [7.237, 7.381, 0.235], [7.132, 9.14, 2.693], [7.146, 7.688, 5.567], [9.387, 4.646, 3.574], [5.323, 6.741, 1.899], [2.633, 1.712, 9.091], [8.193, 5.411, 6.422], [2.929, 5.766, 2.731]], "Si": [[7.959, 6.95, 6.757], [4.402, 1.828, 5.362], [6.808, 6.319, 1.356], [7.578, 3.759, 10.548], [5.46, 4.478, 5.164], [10.232, 3.89, 9.531]], "Ti": [[0.168, 9.307, 4.109], [3.759, 9.988, 3.529], [0.8, 8.675, 0.872], [0.429, 7.104, 6.149], [6.282, 0.793, 0.73], [8.222, 9.071, 1.038], [8.353, 3.389, 4.143], [6.519, 8.476, 9.351]], "Zr": [[1.331, 1.407, 3.911], [1.436, 1.391, 0.077], [1.803, 4.322, 1.762], [2.927, 4.026, 9.415], [7.133, 0.222, 3.932], [2.649, 7.241, 9.321], [9.795, 7.506, 9.173], [3.959, 9.65, 10.637], [9.82, 6.52, 2.731], [1.793, 4.248, 5.66], [9.879, 1.216, 6.6], [6.096, 7.841, 3.879]]}}, "run_times": ["melt and quench on the learned potential PET-MAD-S 1.6 (with VASP's single points, to correct its pressure), 6 runs (98 to 103 atoms): 4,514 to 8,905 s each on 4 vCPUs (AMD EPYC, Intel Xeon).", "r²SCAN+rVV10 relaxation in VASP, 6 runs (98 to 103 atoms): 299 to 785 s each on 16 vCPUs (AMD EPYC, Intel Xeon).", "r²SCAN response to a field in VASP, 4 runs (98 to 103 atoms): 1,020 to 2,819 s each on 16 vCPUs (AMD EPYC, Intel Xeon).", "r²SCAN+rVV10 force constants in VASP, 4 runs (98 to 103 atoms): 496 to 1,203 s each on 16 vCPUs (AMD EPYC).", "r²SCAN+rVV10 elastic constants in VASP, 5 runs (100 to 103 atoms): 796 to 1,546 s each on 16 vCPUs (AMD EPYC, Intel Xeon).", "HSE06 levels in VASP, 4 runs (98 to 103 atoms): 171 to 316 s each on 16 vCPUs (AMD EPYC, Intel Xeon).", "r²SCAN optical spectrum in VASP, 4 runs (98 to 103 atoms): 621 to 1,185 s each on 16 vCPUs (AMD EPYC, Intel Xeon).", "r²SCAN+rVV10 elastic constants in VASP, with no result: 900 s on 16 vCPUs (Intel Xeon)."]}